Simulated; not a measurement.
{"material": "amorphous Si₇₄Zr₂₁B₅ oxynitride with 19% N", "family": "silicate glasses and oxynitrides", "design": {"base": "Si", "second": "B", "second_percent": 5, "third": "Zr", "third_percent": 21, "fourth": null, "fourth_percent": 0, "nitrogen": 19}, "nominal_atomic_percent": {"B": 1.78, "N": 12.22, "O": 52.11, "Si": 26.39, "Zr": 7.49}, "method": "One cell of this glass, which learned potentials quenched from the melt and DFT then relaxed. One cell's values scatter about the glass's. Springs kept the hot anions from pairing. So fast a quench leaves more disorder than a real glass has, and the composition may really crystallise or unmix. VASP then calculated the cells in r²SCAN+rVV10 at one k-point, without spin. A cell counts as relaxed if no force is over 0.15 eV/Å. A learned potential proposes how the ions follow a strain or a field, and directions in which it slides are pinned. That can leave one cell's modulus a fifth too high. The moduli are Voigt's averages, an upper bound. Neighbours are counted within 1.32 times the cation's usual distance to its three nearest anions, and their means are over the cations. The mean bond length averages each kind of bond's median. The formation energy is from the elements' crystals and molecules, whose runs had their own cutoff and k-meshes, with no correction. The electrons' responses are plain r²SCAN's. The spectrum is of independent electrons on a finer mesh, with the empty bands raised by HSE06's shift. Tauc's line is fitted where α is 30,000 to 200,000 per cm, and no gap is given where it ends well below the cells' lowest transitions. The index is at 633 nm, from ε∞ in a finite field, with that spectrum's dispersion.", "check_against_measurements": {"summary": "Against measurements on dense films and bulk glasses of oxides and oxynitrides, this method's mean error, and its root-mean-square error in a change, were: density 1% low and 5% (45 cases); Young's modulus 18% low and 21% (29 cases); index 1% high and 3% (34 cases); dielectric constant κ 3% low and 37% (76 cases); Tauc gap 13% low and 23% (31 cases, and 1 with no value). Over amorphous materials of all sorts, they were 1% high and 2% for 50 bond lengths, and 1% high and 13% for 53 coordination numbers. No formation energy or thermal conductivity was compared.", "properties": {"density": {"bar": "met", "least_change_taken_as_resolved": "12%"}, "Young's modulus": {"bar": "missed, with an error in a change of 21% (23% among films), against a bar of 11% and 64% for predicting no change", "least_change_taken_as_resolved": "26%"}, "refractive index": {"bar": "missed, with an error in a change of 4.1% among films, against a bar of 3.5% and 19% for predicting no change", "least_change_taken_as_resolved": "7%"}, "dielectric constant κ": {"bar": "missed, with an error in a change of 37% (45% among films), against a bar of 15% and 90% for predicting no change", "least_change_taken_as_resolved": "57%"}, "Tauc gap": {"bar": "missed, with an error in a change of 23%, against a bar of 9% and 39% for predicting no change", "least_change_taken_as_resolved": "26%"}, "mean bond length": {"bar": "missed, with an error in a change of 2.7% among films, against a bar of 2% and 22% for predicting no change", "least_change_taken_as_resolved": "4%"}, "mean coordination number": {"bar": "missed, with an error in a change of 13% (15% among films), against a bar of 10% and 69% for predicting no change", "least_change_taken_as_resolved": "17%"}}}, "atoms_in_the_cell": {"B": 1, "N": 13, "O": 52, "Si": 27, "Zr": 8}, "density_g_per_cm3": 2.953, "youngs_modulus_gpa": 88.33, "mean_coordination": 4.278, "mean_bond_length_angstrom": 1.756, "formation_energy_ev_per_atom": -2.601, "static_dielectric_constant": 6.561, "refractive_index": 1.709, "tauc_gap_ev": 4.37, "bulk_modulus_gpa": 53.755, "shear_modulus_gpa": 36.02, "electronic_dielectric_constant": 2.853, "hse06_gap_between_levels_at_gamma_ev": 3.427, "failures": [], "structure_from_the_learned_potential": {"cubic_cell_side_angstrom": 11.216, "positions_angstrom": {"B": [[0.241, 1.608, 4.156]], "N": [[4.9, 7.158, 10.696], [4.419, 4.199, 7.413], [3.461, 4.537, 9.737], [2.113, 9.491, 2.537], [0.869, 7.174, 1.758], [9.554, 6.208, 2.193], [7.994, 7.293, 5.087], [5.098, 6.684, 5.993], [1.423, 4.236, 7.532], [11.153, 8.549, 3.843], [0.962, 2.765, 4.847], [2.804, 7.114, 3.66], [1.593, 9.979, 5.346]], "O": [[5.366, 8.059, 8.199], [8.012, 9.94, 6.733], [8.618, 7.939, 9.075], [10.75, 3.563, 9.483], [6.971, 2.967, 10.697], [10.952, 3.851, 2.769], [0.574, 5.774, 4.283], [8.578, 4.208, 4.501], [9.952, 4.072, 7.021], [6.086, 5.106, 10.08], [4.037, 11.073, 6.295], [8.294, 5.79, 10.211], [3.549, 4.711, 5.063], [5.484, 2.88, 2.225], [7.173, 3.558, 7.984], [0.239, 9.697, 0.651], [8.049, 11.108, 3.463], [9.487, 0.39, 8.096], [4.993, 5.436, 3.167], [10.096, 1.74, 3.996], [8.238, 1.407, 6.027], [3.266, 0.244, 8.902], [4.884, 1.33, 10.759], [7.015, 4.843, 1.379], [2.324, 4.487, 2.958], [4.495, 8.475, 1.812], [0.16, 0.701, 9.842], [7.054, 11.024, 0.997], [8.146, 2.269, 2.279], [10.259, 10.782, 5.748], [9.617, 0.147, 1.711], [3.277, 8.676, 6.773], [10.32, 7.304, 10.99], [5.239, 1.505, 7.896], [10.533, 6.027, 8.631], [9.095, 3.9, 0.346], [0.291, 1.785, 7.313], [3.087, 6.465, 7.849], [6.456, 4.746, 5.61], [0.162, 5.036, 0.311], [4.536, 9.933, 10.75], [8.342, 8.858, 2.019], [2.798, 1.976, 6.869], [2.521, 0.364, 0.227], [0.751, 0.451, 3.507], [4.105, 9.439, 4.33], [2.518, 8.401, 0.043], [4.38, 4.821, 0.876], [10.692, 8.386, 6.682], [7.392, 6.489, 7.438], [0.65, 10.437, 7.809], [11.215, 2.379, 0.656]], "Si": [[9.033, 1.111, 2.974], [3.82, 0.889, 7.502], [0.997, 9.994, 3.749], [4.826, 4.96, 6.014], [11.091, 0.568, 8.297], [9.568, 6.75, 9.71], [6.792, 6.403, 5.885], [4.201, 7.47, 7.221], [1.04, 7.154, 3.476], [1.375, 8.699, 1.153], [0.922, 4.2, 3.779], [10.81, 6.374, 1.037], [4.134, 8.494, 0.191], [2.995, 4.845, 8.153], [11.012, 4.491, 8.162], [3.775, 0.144, 10.45], [8.197, 10.424, 1.942], [3.494, 8.609, 3.082], [5.481, 4.47, 1.967], [7.592, 4.483, 11.025], [3.264, 9.826, 5.673], [4.452, 5.499, 10.645], [8.915, 0.072, 6.6], [1.401, 2.726, 6.582], [10.678, 3.65, 11.093], [3.413, 5.503, 3.646], [0.233, 9.801, 6.384]], "Zr": [[9.205, 7.748, 3.423], [9.027, 4.23, 2.667], [0.565, 0.464, 0.468], [5.487, 3.188, 8.875], [6.584, 7.082, 9.35], [8.244, 3.383, 6.329], [8.753, 8.147, 6.908], [6.343, 1.672, 0.891]]}}, "structure_relaxed_by_dft": {"cubic_cell_side_angstrom": 11.222, "positions_angstrom": {"B": [[0.249, 1.609, 4.161]], "N": [[4.895, 7.169, 10.702], [4.411, 4.192, 7.442], [3.444, 4.558, 9.761], [2.099, 9.485, 2.536], [0.889, 7.176, 1.744], [9.571, 6.214, 2.213], [7.998, 7.276, 5.104], [5.098, 6.663, 6.009], [1.41, 4.239, 7.541], [11.148, 8.545, 3.831], [0.965, 2.769, 4.854], [2.807, 7.121, 3.663], [1.591, 9.97, 5.338]], "O": [[5.376, 8.047, 8.202], [8.025, 9.923, 6.717], [8.615, 7.954, 9.088], [10.735, 3.582, 9.486], [6.969, 2.975, 10.729], [10.967, 3.852, 2.772], [0.579, 5.778, 4.291], [8.578, 4.209, 4.506], [9.939, 4.083, 7.021], [6.089, 5.118, 10.104], [4.024, 11.089, 6.293], [8.303, 5.783, 10.198], [3.544, 4.707, 5.08], [5.514, 2.888, 2.249], [7.187, 3.546, 8.016], [0.236, 9.712, 0.641], [8.083, 11.081, 3.433], [9.487, 0.379, 8.1], [5.003, 5.445, 3.186], [10.105, 1.736, 3.984], [8.246, 1.396, 6.013], [3.276, 0.244, 8.907], [4.891, 1.353, 10.753], [7.022, 4.871, 1.392], [2.333, 4.497, 2.967], [4.486, 8.493, 1.806], [0.166, 0.725, 9.843], [7.091, 11.033, 0.955], [8.154, 2.26, 2.27], [10.277, 10.793, 5.749], [9.648, 0.159, 1.683], [3.291, 8.687, 6.77], [10.315, 7.309, 11.002], [5.245, 1.518, 7.89], [10.528, 6.046, 8.624], [9.09, 3.913, 0.354], [0.274, 1.786, 7.303], [3.085, 6.464, 7.842], [6.451, 4.717, 5.637], [0.153, 5.039, 0.315], [4.547, 9.954, 10.759], [8.381, 8.85, 1.963], [2.792, 1.987, 6.897], [2.53, 0.376, 0.231], [0.752, 0.441, 3.516], [4.106, 9.454, 4.321], [2.515, 8.424, 0.023], [4.397, 4.812, 0.886], [10.703, 8.387, 6.695], [7.398, 6.465, 7.448], [0.657, 10.448, 7.813], [11.193, 2.381, 0.663]], "Si": [[9.049, 1.104, 2.959], [3.822, 0.897, 7.506], [0.981, 9.986, 3.743], [4.818, 4.942, 6.042], [11.095, 0.572, 8.299], [9.57, 6.759, 9.715], [6.791, 6.385, 5.893], [4.2, 7.472, 7.221], [1.038, 7.158, 3.472], [1.373, 8.706, 1.138], [0.93, 4.205, 3.788], [10.821, 6.382, 1.044], [4.132, 8.507, 0.18], [2.986, 4.85, 8.177], [11.006, 4.504, 8.158], [3.784, 0.158, 10.456], [8.237, 10.418, 1.896], [3.488, 8.616, 3.08], [5.492, 4.479, 1.986], [7.586, 4.498, 11.039], [3.264, 9.835, 5.668], [4.439, 5.514, 10.667], [8.921, 0.059, 6.597], [1.396, 2.734, 6.59], [10.668, 3.657, 11.098], [3.418, 5.512, 3.666], [0.244, 9.801, 6.389]], "Zr": [[9.2, 7.758, 3.422], [9.041, 4.222, 2.676], [0.566, 0.477, 0.472], [5.495, 3.176, 8.907], [6.593, 7.087, 9.361], [8.228, 3.376, 6.336], [8.768, 8.129, 6.922], [6.348, 1.668, 0.902]]}}, "run_times": ["melt and quench on the learned potential PET-MAD-S 1.6 (with VASP's single points, to correct its pressure), 6 runs (98 to 101 atoms): 10,072 to 12,239 s each on 4 vCPUs (AMD EPYC).", "r²SCAN+rVV10 relaxation in VASP, 6 runs (98 to 101 atoms): 242 to 952 s each on 16 vCPUs (AMD EPYC, Intel Xeon).", "r²SCAN response to a field in VASP, 4 runs (98 to 101 atoms): 799 to 1,917 s each on 16 vCPUs (AMD EPYC, Intel Xeon).", "r²SCAN+rVV10 force constants in VASP, 4 runs (98 to 101 atoms): 268 to 687 s each on 16 vCPUs (AMD EPYC).", "r²SCAN+rVV10 elastic constants in VASP, 6 runs (98 to 101 atoms): 547 to 1,282 s each on 16 vCPUs (AMD EPYC, Intel Xeon).", "HSE06 levels in VASP, 4 runs (98 to 101 atoms): 141 to 304 s each on 16 vCPUs (AMD EPYC, Intel Xeon).", "r²SCAN optical spectrum in VASP, 4 runs (98 to 101 atoms): 346 to 1,147 s each on 16 vCPUs (AMD EPYC, Intel Xeon)."]}